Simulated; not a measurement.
{"formula": "Sc2Te3", "space_group": "Fddd", "property": "a calculation that gave no result", "of": {"calculation": "an absorption spectrum with spin–orbit coupling", "settings": {"gap": "HSE06", "wavelength": 589, "thickness": 500}}, "method": {"name": "an absorption spectrum with spin–orbit coupling, for the crystal as relaxed in r²SCAN+rVV10", "program": "dft"}, "notes": ["The remaining notes are on the crystal's structure and ground state.", "The ground state's two gaps alone don't show whether spin–orbit coupling has inverted the bands.", "With spin–orbit coupling a gap in r²SCAN+rVV10 is usually too narrow, unless the bands are inverted, so it needn't be nearer the real one than the gap without."], "caution": "The crystal's structure or ground state is in some doubt; see the notes after the results.", "structure": {"origin_choice": 2, "cell": {"a": 8.255, "b": 11.661, "c": 24.681}, "sites": [["Sc", "16g", 0.125, 0.125, 0.0428], ["Sc", "16g", 0.125, 0.125, 0.3746], ["Te", "16e", 0.378, 0.125, 0.125], ["Te", "32h", 0.1247, 0.3749, 0.5419]], "relaxed_in": "r²SCAN+rVV10", "starting_structure": "a measured one from the Crystallography Open Database"}, "ground_state": {"method": "r²SCAN+rVV10", "program": "dft", "energy_above_hull_meV_per_atom": 0, "magnetic_order": "none"}, "notes_on_the_results": {"notes": ["With spin–orbit coupling r²SCAN's bands have no gap, against 0.26 eV without it, and a metal's spectrum with the coupling hasn't been set up here.", "The remaining notes are on the crystal's structure and ground state.", "In r²SCAN+rVV10, a gap as narrow as this crystal's is often half the real one, or less."]}, "run_times": {"this_calculation": ["r²SCAN single point (20 atoms, 25 k-points): 12 s on 4 vCPUs (AMD EPYC).", "r²SCAN single point (20 atoms, 96 k-points): 12 s on 16 vCPUs (AMD EPYC).", "r²SCAN single point with band energies, 2 runs (20 atoms, 48 k-points): 14 s (bands at 18 k-points) and 26 s (bands at 63 k-points) on 16 vCPUs (AMD EPYC).", "r²SCAN+SOC single point with band energies (20 atoms, 32 k-points, with a search for the band edges over many further k-points): 35 s on 16 vCPUs (AMD EPYC).", "Together these used 24 vCPU-minutes."]}}